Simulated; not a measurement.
{"formula": "Ca2Mn2As2N", "space_group": "I4/mmm", "property": "altermagnetism and spin splitting", "method": {"name": "r²SCAN", "program": "dft", "known_error": "Its classing of a given order agreed with a second analysis for all 137 antiferromagnets in our tests, so it is as sure as the calculated order and structure."}, "notes": ["In the calculated order, spins are opposed in all of the Mn–Mn pairs at 2.92 Å and in none at 4.13 Å. The real crystal's pattern can be another.", "The remaining notes are on the crystal's structure and ground state.", "r²SCAN can give a metal moments that are too large, or that the real one lacks, and can choose the wrong order."], "structure": {"cell": {"a": 4.128, "c": 14.961}, "sites": [["Ca", "4e", 0, 0, 0.1641], ["Mn", "4c", 0, 0.5, 0], ["As", "4e", 0, 0, 0.3716], ["N", "2a", 0, 0, 0]], "relaxed_in": "r²SCAN", "starting_structure": "a calculated one from the Alexandria database"}, "values": {"is_altermagnet": false, "largest_spin_moment_within_a_sphere_μB": 3.55, "best_other_order_less_best_altermagnet_meV_per_magnetic_atom": -8.6}, "ground_state": {"method": "r²SCAN", "program": "dft", "energy_above_hull_meV_per_atom": 0, "magnetic_order": "antiferromagnetic"}, "notes_on_the_results": {"notes": ["It isn't an altermagnet, since a translation takes one spin's atoms to the other's, which makes the two spins' bands the same at every k-point. Of the orders that were searched, the best altermagnet lies 8.6 meV per Mn higher. That compares the best order of each sort on the structure and k-points of the search's rougher runs, and so leaves out what each gains by relaxing. The two oppose about the same shares of the near pairs of spins, so a list of orders by those shares may show them as one."]}}